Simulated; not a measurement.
{"formula": "Ca2BrCl3", "space_group": "R-3m", "property": "refractive index and optical absorption", "method": {"name": "r²SCAN+rVV10 by independent particles, moved to HSE06's gap, without excitons, local fields, phonons or spin–orbit coupling", "program": "dft", "known_error": "In our tests on 54 crystals with direct gaps over 1.2 eV, it missed the refractive index measured below the gap by 3% on average, while Abbe numbers were about a quarter too high, and absorption near the edge was often only half the measured."}, "notes": ["Local fields would lower the index and the absorption most for light polarised perpendicular to its layers. In our tests on four layered semiconductors, that index less the one within the layers was 0.2 to 0.6 too high, so a large birefringence may be half the real one, and a small one many times too small or of the wrong sign.", "The onsets rest on HSE06's gap, which is too narrow in such halides, and leave out excitons, which lower a real edge and so take back part of that error. In our tests on five, that gap lay from 1.5 eV under the measured edge of absorption to 0.3 above it.", "The remaining notes are on the crystal's structure and ground state.", "The gap of a halide in r²SCAN+rVV10 is typically 25 to 35% too narrow, by our tests."], "values": {"refractive_index_at_long_wavelengths": 1.69, "electronic_permittivity": 2.86, "refractive_index_at_589_nm": 1.71, "refractive_index_at_589_nm_by_polarisation": {"across c": 1.72, "along c": 1.69}, "birefringence_at_long_wavelengths": 0.032, "birefringence_at_589_nm": 0.033, "abbe_number": 44, "onset_of_direct_absorption_at_1_per_μm_eV": 6.49, "onset_above_band_gap_eV": 0.28, "onset_of_direct_absorption_at_10_per_μm_eV": 7.06, "direct_absorption_at_589_nm_per_μm": 0, "efficiency_of_an_ideal_solar_cell_0.5_μm_thick_by_direct_absorption_percent": 0.0}, "structure": {"cell": {"a": 8.262, "c": 17.484}, "sites": [["Ca", "3a", 0, 0, 0], ["Ca", "9e", 0.5, 0, 0], ["Br", "6c", 0, 0, 0.2406], ["Cl", "18h", 0.1652, 0.8348, 0.5888]], "relaxed_in": "r²SCAN+rVV10", "starting_structure": "a calculated one from the Alexandria database"}, "ground_state": {"method": "r²SCAN+rVV10", "program": "dft", "energy_above_hull_meV_per_atom": 24, "magnetic_order": "none"}, "notes_on_the_results": {"notes": ["Every transition is moved up by 0.91 eV, which makes the least direct gap 6.21 eV, as in HSE06. That is also its band gap.", "The transition across r²SCAN+rVV10's least direct gap, at Γ, is weak: its Kane energy 2|p|²/m is 0.65 eV, as a mean over polarisations (0.00 across c and 1.9 along c). The first transition at that point whose mean Kane energy is 1 eV or more lies 0.55 eV higher.", "Some polarisation reaches 1 per μm at 6.25 eV, and at 6.76 eV all of them do, a spread of 0.51 eV. By axis, it is first reached at 6.76 eV across c and 6.25 eV along c.", "Up to 13 eV, the mean ε₂, smoothed by 0.1 eV, has a peak of 4.8 at 9.8 eV."]}, "run_times": {"this_property": ["HSE06 single point with band energies (12 atoms, 3×3×3 k-mesh, bands at 2 k-points): 15 s on 16 vCPUs (Intel Xeon).", "r²SCAN+rVV10 single point with independent-particle optics (12 atoms, 4×4×4 k-mesh, 130 bands, k·p interpolation between the k-points): 47 s on 4 vCPUs (AMD EPYC).", "r²SCAN+rVV10 single point with independent-particle optics (12 atoms, 4×4×4 k-mesh, 1 k-point for the optics, 54 empty bands): 18 s on 4 vCPUs (AMD EPYC).", "Together these used 8.3 vCPU-minutes."]}}